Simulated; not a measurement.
{"formula": "Ba2Sr(BO3)2", "space_group": "C2/m", "property": "band gap under pressure", "method": {"name": "r²SCAN, from cells of slightly less and more volume with the shape and atoms relaxed, at 0 K", "program": "dft", "known_error": "In our tests of r²SCAN on nine mostly stiff crystals without moments, the gap's dE/d ln V was on average 1.0 eV from the measured one and its dE/dP 7 meV per GPa, though a soft crystal's error per GPa can be many times that."}, "notes": ["The remaining notes are on the crystal's structure and ground state.", "The gap in r²SCAN is typically 20 to 30% too narrow, by our tests."], "values": {"gap_slope_with_pressure_meV_per_GPa": 36.3, "gap_slope_with_log_volume_eV": -2.78, "least_direct_gap_slope_with_log_volume_eV": -2.78, "hydrostatic_bulk_modulus_GPa": 76.5}, "structure": {"cell": {"a": 9.827, "b": 5.492, "c": 6.896, "beta": 119.61}, "sites": [["Ba", "4i", 0.2063, 0, 0.683], ["Sr", "2a", 0, 0, 0], ["B", "4i", 0.4485, 0, 0.2555], ["O", "4i", 0.2882, 0, 0.1666], ["O", "8j", 0.0303, 0.2825, 0.2946]], "relaxed_in": "r²SCAN", "starting_structure": "a calculated one, made by putting other elements into a structure from the Materials Project or the Crystallography Open Database and relaxing it with the learned potential PET-OMat"}, "ground_state": {"method": "r²SCAN", "program": "dft", "energy_above_hull_meV_per_atom": 0, "band_gap_eV": 4.24, "magnetic_order": "none"}, "notes_on_the_results": {"notes": ["With 2% less and more volume (steps of 0.02 in ln V), and the shape and atoms relaxed, the pressure changes by +1.62 and −1.44 GPa, which is a bulk modulus of 76.5 GPa. Each 1% of volume changes a by 0.18%, b by 0.18% and c by 0.54%, and the angles too.", "The r²SCAN gap changes by +56 meV when squeezed and by −55 meV when stretched, so dE/d ln V is −2.78 eV and dE/dP is 36.3 meV per GPa.", "The gap stays direct, so the least direct gap has nearly the same slope."]}, "run_times": {"this_property": ["r²SCAN relaxation in a fixed cell, 7 runs (11 atoms, 240 k-points): from 11 s (2 steps) to 17 s (6 steps) on 16 vCPUs (AMD EPYC), summing to 99 s.", "r²SCAN single point with band energies, 3 runs (11 atoms, 60 k-points, bands at 65 k-points): 11 to 15 s each on 4 vCPUs (AMD EPYC), summing to 38 s.", "Together these used 29 vCPU-minutes."]}}